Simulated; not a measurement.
{"formula": "Y3Ag2", "space_group": "I4/mmm", "property": "Bader charges", "method": {"name": "r²SCAN, with Bader's analysis of the density", "program": "our DFT code", "known_error": "In our tests on over 100 crystals, our DFT code's and VASP's mean charges of an element differed by 0.01 e in the median, and by about 0.3 e at most, in perchlorates, where our DFT code's match a calculation with all the electrons."}, "notes": ["Sites are numbered by element in the order of the structure's list, and are given only where an element's atoms differ by 0.05 e or more.", "A Bader charge is not an oxidation state: in a salt it's usually smaller, and in an alloy it also counts how the atoms share the space.", "Our own script averages the atoms' charges, and gives any maximum of the density on a bond between two like atoms of a non-metal or metalloid to those atoms.", "Electrons between the atoms, as in an electride, count as an atom's unless the density has a maximum there.", "The remaining notes are on the crystal's structure and ground state.", "r²SCAN can give a metal moments that are too large, or that the real one lacks, and can choose the wrong order."], "structure": {"cell": {"a": 3.625, "c": 19.636}, "sites": [["Y", "2a", 0, 0, 0], ["Y", "4e", 0, 0, 0.1847], ["Ag", "4e", 0, 0, 0.4064]], "relaxed_in": "r²SCAN", "starting_structure": "a calculated one from the Alexandria database"}, "values": {"mean_charges_e": {"Y": 1.2, "Ag": -1.7}, "charges_of_unlike_sites_e": {"Y1": 1.6, "Y2": 1.0}, "mean_basin_volumes_Å3": {"Y": 21.1, "Ag": 31.9}, "electrons_outside_the_atoms_per_formula_unit": 0.2}, "ground_state": {"method": "r²SCAN", "program": "our DFT code", "energy_above_hull_meV_per_atom": 13, "magnetic_order": "antiferromagnetic"}, "notes_on_the_results": {"notes": ["The density has maxima away from the nuclei, whose 0.20 electrons per formula unit belong to no atom."]}, "run_times": {"this_property": ["Our DFT code, r²SCAN single point with Bader charges (10 atoms, 392 k-points, spin-polarised): 47 s on 16 vCPUs (AMD EPYC)."]}}